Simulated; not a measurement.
{"material": "amorphous SiO₂/largely crystalline HfO₂ with an oxide layer of Tl, at 3.6×10¹⁴ cations/cm²", "family": "thinner and thicker dipole layers between amorphous silica and largely crystalline hafnia", "design": {"dopant": "Tl", "codopant": null, "share": 50, "cations": 4}, "added_cations_1e14_per_cm2": {"Tl": 3.63}, "method": "Learned potentials made this structure. NEP89 quenched the two films, and PET-MAD relaxed them, and then, with every mass set to 25 u, melted the middle of the stack at 5000 K, held it at 3200 K for 4.5 ps, cooled it to 1400 K in 9 ps and then to 100 K, and relaxed it. r²SCAN at 500 eV (PAW, Γ point, dipole correction) then relaxed it for up to 12 steps, towards 0.12 eV/Å. Atoms tagged 0 stayed where the potentials put them, and those tagged 2 moved as one body. The undoped stacks' and crystalline oxides' values were calculated beforehand in the DFT code, with the same PAW files. A threshold shift is the vacuum step of a blank, which is the same stack with a layer of HfO₂, less this stack's. The blank's layer has as many cations as this one. What HSE06 adds to the blank is taken from a blank with eight. No cell was tested for whether bonds still join the silica to the hafnia.", "check_against_measurements": "At this dose the method failed its check. With La, Al and Y, mean shifts from the blank were 0.165 V off, where predicting no shift gives 0.166, though the three came out in the measured order. From the stack with no layer, which wasn't the check's zero, they were 0.05 V off. The measured values were interpolated or scaled from other doses, and the other elements and quantities are unchecked at this one. No measured shift was compared for Tl.", "limits": "There is no silicon channel, gate metal or fixed charge, and the layer was put at the interface by hand. The potentials have no explicit long-range electrostatics. PET-MAD's energies favour large dipoles more than r²SCAN's do, so it probably exaggerates differences between layers. The slab's free faces can set its gap. The melt's height is fixed by an assumed volume for each oxide, which the added thickness mostly repeats.", "note": "This is one small glass. Its step scatters from glass to glass by 0.6 to 1.2 V, depending on the layer, so only the mean of many is a prediction. A state's shares are as the DFT code divides it among the atoms, and another division would give other shares.", "zero_of_the_shifts": "The blank only adds HfO₂ to HfO₂, which should shift nothing, yet its vacuum step lies 0.21 ± 0.05 V from that of the stack with no layer, for an unknown cause. So the zero of these shifts is unsure by about that much, and those from the blank were mostly more negative than the measured ones.", "threshold_shift_of_all_cells_V": {"mean": -0.675, "standard_error": 0.078, "cells": 127, "mean_from_the_stack_with_no_layer": -0.463}, "r2SCAN": {"vacuum_step_hafnia_less_silica_eV": -0.44, "slab_gap_eV": 3.838, "highest_filled_state_shares": {"O": 0.95, "Si": 0.0, "Hf": 0.05, "Tl": 0.0}, "lowest_empty_state_shares": {"O": 0.39, "Si": 0.01, "Hf": 0.14, "Tl": 0.45}, "threshold_shift_V": -1.398, "largest_force_left_eV_per_angstrom": 0.383, "dopants": {"Tl": {"effective_coordination_number": 2.3, "oxygen_bond_angstrom": 2.505, "share_of_its_oxygens_on_Si": 0.75, "share_of_its_oxygens_on_Hf": 0.5}}, "Si_O_Si_bridges": 45, "oxygens_on_one_Si": 6, "O_O_bonds": 0}, "structure_from_the_learned_potentials": {"cell_angstrom": [10.5, 10.5, 28.0], "elements": "O Si Si O O Si Si O O Si O O O O O O Si Si O O O O O Si O O O O O Si O O Si Si Si O O O O O Si O Si O O Si O Si O O O O O O Si Si Si O Si O Si O O O O O Si Si Si O O O O O O O Hf O O Hf Hf O Hf O Hf O O Hf O O O Hf O O Hf O Hf O O Hf O O O O Hf O O O Hf Hf O O O Hf O Hf O Hf O O O Hf O Hf O Hf O O O Hf O O Hf O O Hf O Hf O O O Hf O O O O Tl Tl Tl Tl", "tags": "011101101001001000001100111100000101100011010011010001100011010011011000122121121211212112122221111211222212211222212111211221121211122122112122111111", "positions_angstrom": [[3.617, 1.126, 7.388], [0.028, 0.901, 11.586], [7.769, 0.829, 11.672], [7.872, 1.015, 10.072], [2.63, 7.328, 5.562], [6.866, 5.441, 11.623], [2.852, 1.334, 11.44], [6.095, 4.151, 5.799], [7.356, 6.2, 12.907], [1.507, 3.139, 6.184], [9.418, 0.23, 6.015], [2.144, 8.272, 10.109], [2.141, 4.634, 5.945], [0.182, 6.115, 6.007], [5.904, 2.732, 10.132], [10.441, 2.784, 5.852], [6.279, 2.517, 5.989], [1.749, 6.162, 6.338], [7.219, 9.412, 6.867], [8.988, 1.961, 7.938], [3.022, 10.274, 11.741], [9.163, 1.48, 12.294], [2.459, 2.173, 5.288], [8.832, 9.543, 6.968], [6.029, 4.137, 12.212], [4.592, 8.422, 11.054], [9.036, 7.689, 10.784], [2.646, 7.797, 12.717], [9.32, 8.074, 6.572], [2.61, 7.685, 8.657], [4.846, 8.746, 6.328], [6.202, 2.205, 7.588], [6.778, 5.261, 6.789], [9.089, 8.789, 11.937], [9.443, 6.507, 6.943], [10.474, 1.213, 10.002], [6.484, 1.518, 12.336], [1.699, 2.822, 7.779], [9.465, 6.393, 8.575], [7.808, 2.2, 5.537], [9.536, 7.685, 14.836], [5.812, 6.207, 10.656], [3.26, 8.761, 6.105], [0.166, 5.594, 10.931], [5.09, 1.649, 5.272], [9.194, 1.832, 6.314], [2.821, 1.61, 9.857], [3.033, 8.685, 11.449], [9.324, 9.931, 8.467], [8.142, 5.161, 10.63], [3.969, 6.852, 8.971], [2.619, 8.9, 7.583], [6.53, 4.688, 8.289], [10.417, 9.779, 11.801], [5.564, 2.697, 11.7], [3.077, 2.262, 8.415], [6.088, 8.315, 7.234], [6.265, 6.781, 6.744], [9.387, 6.18, 10.202], [1.377, 1.651, 12.11], [3.602, 1.123, 5.757], [4.016, 2.298, 12.046], [8.343, 5.433, 6.444], [1.749, 6.509, 7.945], [7.752, 9.736, 11.898], [8.983, 8.256, 13.432], [5.746, 3.326, 8.666], [9.162, 0.902, 9.112], [5.162, 7.443, 9.91], [5.972, 8.356, 8.867], [3.092, 10.142, 5.255], [4.138, 3.494, 8.515], [1.51, 9.754, 19.09], [0.39, 7.926, 20.722], [0.439, 9.677, 22.677], [9.378, 8.874, 15.916], [1.804, 9.676, 21.202], [4.312, 8.971, 17.728], [6.454, 10.343, 16.015], [7.053, 2.669, 21.22], [0.574, 8.016, 18.56], [5.642, 0.924, 20.732], [8.084, 2.765, 17.646], [3.503, 6.313, 15.459], [9.645, 4.42, 22.312], [1.709, 7.635, 16.909], [8.497, 9.673, 22.742], [0.166, 4.494, 18.583], [9.273, 4.26, 17.071], [8.165, 4.419, 20.933], [6.722, 2.815, 19.069], [7.053, 6.17, 21.22], [3.24, 9.674, 22.736], [8.499, 6.173, 22.742], [1.804, 2.675, 21.199], [9.603, 9.442, 18.481], [5.684, 7.934, 18.648], [6.762, 4.396, 17.009], [8.676, 6.419, 15.327], [7.056, 9.671, 21.216], [1.04, 1.226, 16.975], [6.919, 9.536, 18.998], [5.683, 2.669, 22.692], [5.638, 4.419, 20.734], [1.803, 6.176, 21.202], [2.919, 7.926, 20.918], [9.672, 6.4, 18.347], [8.168, 7.921, 20.928], [9.643, 7.922, 22.312], [5.552, 4.505, 18.645], [6.907, 6.093, 19.06], [5.639, 7.915, 20.733], [8.498, 2.669, 22.745], [9.645, 0.922, 22.311], [5.684, 6.168, 22.693], [2.403, 7.762, 14.768], [0.388, 4.424, 20.72], [4.51, 10.219, 16.273], [8.78, 0.992, 17.146], [1.464, 4.386, 16.978], [0.44, 2.675, 22.677], [2.48, 2.607, 17.332], [3.901, 4.043, 17.658], [4.386, 4.423, 22.314], [5.683, 9.672, 22.683], [2.868, 5.92, 17.317], [1.602, 6.108, 19.059], [2.922, 0.923, 20.916], [9.582, 2.678, 18.969], [4.387, 7.922, 22.314], [4.416, 6.309, 18.534], [6.968, 7.736, 17.039], [0.034, 0.766, 18.635], [2.918, 4.428, 20.918], [0.439, 6.173, 22.678], [7.91, 9.627, 17.191], [0.393, 0.929, 20.72], [4.388, 0.922, 22.312], [0.528, 7.223, 14.491], [1.64, 2.706, 19.097], [8.17, 0.922, 20.925], [8.067, 5.989, 17.173], [3.241, 2.674, 22.729], [3.241, 6.176, 22.733], [3.959, 1.494, 16.721], [3.162, 9.562, 14.983], [0.325, 0.35, 14.882], [9.561, 4.749, 13.319], [2.381, 5.211, 11.254], [6.101, 7.81, 13.978]]}, "structure_after_r2SCAN": {"cell_angstrom": [10.5, 10.5, 28.0], "elements": "O Si Si O O Si Si O O Si O O O O O O Si Si O O O O O Si O O O O O Si O O Si Si Si O O O O O Si O Si O O Si O Si O O O O O O Si Si Si O Si O Si O O O O O Si Si Si O O O O O O O Hf O O Hf Hf O Hf O Hf O O Hf O O O Hf O O Hf O Hf O O Hf O O O O Hf O O O Hf Hf O O O Hf O Hf O Hf O O O Hf O Hf O Hf O O O Hf O O Hf O O Hf O Hf O O O Hf O O O O Tl Tl Tl Tl", "tags": "011101101001001000001100111100000101100011010011010001100011010011011000122121121211212112122221111211222212211222212111211221121211122122112122111111", "positions_angstrom": [[3.617, 1.126, 7.388], [0.134, 0.984, 11.56], [7.909, 0.808, 11.776], [7.955, 0.917, 10.16], [2.63, 7.328, 5.562], [6.928, 5.504, 11.647], [2.959, 1.376, 11.438], [6.095, 4.151, 5.799], [7.387, 6.288, 12.94], [1.507, 3.139, 6.184], [9.418, 0.23, 6.015], [2.213, 8.28, 10.146], [2.141, 4.634, 5.945], [0.182, 6.115, 6.007], [5.975, 2.732, 10.124], [10.441, 2.784, 5.852], [6.279, 2.517, 5.989], [1.749, 6.162, 6.338], [7.219, 9.412, 6.867], [8.988, 1.961, 7.938], [3.142, 10.321, 11.735], [9.289, 1.539, 12.316], [2.459, 2.173, 5.288], [8.832, 9.543, 6.968], [6.175, 4.144, 12.213], [4.648, 8.396, 11.074], [9.117, 7.79, 10.735], [2.772, 7.95, 12.846], [9.32, 8.074, 6.572], [2.61, 7.685, 8.657], [4.846, 8.746, 6.328], [6.202, 2.205, 7.588], [6.778, 5.261, 6.789], [9.324, 8.807, 11.947], [9.443, 6.507, 6.943], [10.514, 1.282, 9.974], [6.592, 1.517, 12.35], [1.699, 2.822, 7.779], [9.465, 6.393, 8.575], [7.808, 2.2, 5.537], [9.896, 8.066, 14.892], [5.862, 6.193, 10.634], [3.26, 8.761, 6.105], [0.268, 5.712, 10.906], [5.09, 1.649, 5.272], [9.194, 1.832, 6.314], [2.874, 1.611, 9.855], [3.113, 8.724, 11.487], [9.324, 9.931, 8.467], [8.229, 5.249, 10.688], [3.969, 6.852, 8.971], [2.619, 8.9, 7.583], [6.53, 4.688, 8.289], [10.586, 9.861, 11.758], [5.69, 2.706, 11.704], [3.077, 2.262, 8.415], [6.088, 8.315, 7.234], [6.265, 6.781, 6.744], [9.458, 6.255, 10.207], [1.486, 1.724, 12.082], [3.602, 1.123, 5.757], [4.131, 2.33, 12.039], [8.343, 5.433, 6.444], [1.749, 6.509, 7.945], [7.988, 9.739, 12.15], [9.536, 8.02, 13.306], [5.746, 3.326, 8.666], [9.191, 0.902, 9.123], [5.176, 7.426, 9.909], [5.972, 8.356, 8.867], [3.092, 10.142, 5.255], [4.138, 3.494, 8.515], [2.094, 10.182, 19.325], [1.033, 8.356, 20.95], [1.082, 10.107, 22.904], [9.494, 9.454, 15.603], [2.448, 10.106, 21.429], [4.939, 9.547, 18.031], [6.939, 10.79, 16.19], [7.696, 3.099, 21.448], [1.253, 8.41, 18.769], [6.285, 1.354, 20.959], [8.704, 3.205, 17.882], [3.983, 6.59, 15.575], [10.288, 4.85, 22.54], [2.421, 8.044, 17.147], [9.14, 10.103, 22.97], [0.806, 4.896, 18.817], [9.891, 4.715, 17.325], [8.808, 4.849, 21.161], [7.355, 3.259, 19.304], [7.696, 6.6, 21.448], [3.883, 10.104, 22.964], [9.142, 6.603, 22.97], [2.447, 3.105, 21.427], [10.321, 9.776, 18.314], [6.295, 8.432, 18.879], [7.378, 4.845, 17.254], [9.072, 6.824, 15.523], [7.7, 10.101, 21.443], [1.616, 1.642, 17.191], [7.618, 9.97, 19.198], [6.326, 3.099, 22.92], [6.281, 4.849, 20.961], [2.446, 6.606, 21.429], [3.562, 8.356, 21.145], [10.328, 6.834, 18.577], [8.811, 8.351, 21.156], [10.286, 8.352, 22.539], [6.178, 4.946, 18.885], [7.544, 6.536, 19.304], [6.282, 8.345, 20.961], [9.141, 3.099, 22.973], [10.288, 1.352, 22.538], [6.327, 6.598, 22.92], [2.882, 8.072, 14.935], [1.031, 4.854, 20.948], [5.017, 10.626, 16.427], [9.34, 1.432, 17.325], [2.068, 4.776, 17.175], [1.084, 3.105, 22.905], [3.076, 3.029, 17.528], [4.506, 4.413, 17.979], [5.03, 4.853, 22.542], [6.326, 10.102, 22.911], [3.496, 6.298, 17.501], [2.27, 6.493, 19.269], [3.565, 1.353, 21.143], [10.206, 3.077, 19.18], [5.03, 8.352, 22.542], [5.106, 6.767, 18.583], [7.559, 8.168, 17.276], [0.644, 1.147, 18.825], [3.561, 4.858, 21.146], [1.082, 6.603, 22.906], [8.442, 10.079, 17.288], [1.036, 1.359, 20.948], [5.031, 1.352, 22.54], [0.953, 7.772, 14.965], [2.266, 3.12, 19.314], [8.813, 1.352, 21.153], [8.679, 6.431, 17.463], [3.884, 3.104, 22.956], [3.884, 6.606, 22.961], [4.448, 1.933, 16.681], [3.806, 9.783, 15.09], [0.712, 0.863, 15.075], [9.531, 5.079, 13.484], [2.431, 5.308, 11.411], [6.486, 7.891, 14.38]]}, "run_times": ["melt and quench of 2 cells with the learned potential PET-MAD, 64 runs (150 atoms): 1,851 to 4,333 s each on 4 vCPUs (AMD EPYC, Intel Xeon).", "r²SCAN relaxation, 127 runs (150 atoms): 107 to 1,980 s each on 16 vCPUs (AMD EPYC, Intel Xeon).", "HSE06 single point, 4 runs (150 atoms): 478 to 861 s each on 16 vCPUs (AMD EPYC, Intel Xeon)."]}